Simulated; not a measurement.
{"formula": "Co(O2)F2", "space_group": "P2/c", "property": "electric field gradients and quadrupole couplings", "method": {"name": "r²SCAN+U+rVV10 (U = 2.3 eV on Co)", "program": "dft", "known_error": "In our tests on 74 crystals, none a known magnet or with a U, 83 quadrupole couplings lay typically 10% from the measured ones, but small ones can be far off, and in four salts with nearly degenerate d orbitals Fe's Mössbauer splittings were mostly 1.6 to 3 times too large."}, "notes": ["The gradients are for atoms at rest. Vzz is the tensor's principal value of largest size. A coupling is the size of eQVzz/h, for the isotope's tabulated quadrupole moment Q (Stone, IAEA, INDC(NDS)-0833, 2021).", "The gradients are those of the magnetic state, whose order, uneven filling of the orbitals or slight distortion can give a site a gradient or an asymmetry that the structure's symmetry forbids. Where it makes a site's atoms differ, the largest is given. An NQR line leaves out the hyperfine field of that order, which would split it.", "The remaining notes are on the crystal's structure and ground state.", "In our tests on oxides, the gap in r²SCAN with a U missed measured ones by 0.5 eV on average, and was about as often too wide as too narrow.", "r²SCAN+U+rVV10 can choose the wrong magnetic order, or give one to a crystal that really has none."], "caution": "The crystal's structure or ground state is in some doubt; see the notes after the results.", "values": {"sites": {"Co": {"Vzz_1e21_V_per_m2": 9.46, "asymmetry": 0.02, "Vzz_axis": "along a", "isotope": "59Co", "quadrupole_coupling_size_MHz": 96.1, "highest_NQR_line_MHz": 20.6}, "O": {"Vzz_1e21_V_per_m2": 14.3, "asymmetry": 0.01, "isotope": "17O", "quadrupole_coupling_size_MHz": 8.85, "highest_NQR_line_MHz": 2.66}, "F": {"Vzz_1e21_V_per_m2": -3.67, "asymmetry": 0.03}}}, "structure": {"cell": {"a": 7.969, "b": 3.131, "c": 5.445, "beta": 90.74}, "sites": [["Co", "2e", 0, 0.2495, 0.25], ["O", "4g", 0.4243, 0.1904, 0.2483], ["F", "4g", 0.1196, 0.2508, 0.9191]], "relaxed_in": "r²SCAN+U+rVV10 (U = 2.3 eV on Co)", "starting_structure": "a calculated one from the Alexandria database"}, "ground_state": {"method": "r²SCAN+U+rVV10", "program": "dft", "energy_above_hull_meV_per_atom": 8, "magnetic_order": "ferrimagnetic", "kind_of_order_is_decided_in_this_method": false}, "notes_on_the_results": {"notes": ["By Löwdin's projections, Co's d orbitals hold 7.19 electrons, and dxy + dx²−y² − (dxz + dyz)/2 − dz² is +0.22, with z along the axis of Vzz. These counts move charge from anions to cations, so they compare only between sites with like neighbours, and to about 0.03 electron. A positive imbalance makes Vzz more positive, but uneven p orbitals, which aren't counted, often outweigh it.", "The remaining notes are on the crystal's structure and ground state.", "The crystal's relaxation began in space group P-1 with 5 atoms in the primitive cell, and didn't keep that symmetry.", "The crystal holds O₂ or O₃ units that are hardly reduced. They gain from oxygen's fitted energy without having reacted, so it looks more stable than it is.", "The magnetic order is undecided, since the orders that were compared may have ended in different structures or states.", "The electrons with a U may settle in several states, and this is the lowest that a search found in this cell."]}, "run_times": {"this_property": ["r²SCAN+U+rVV10 single point with electric field gradients (20 atoms, 144 k-points, spin-polarised): 92 s on 16 vCPUs (Intel Xeon).", "r²SCAN+U+rVV10 single point (20 atoms, 144 k-points, spin-polarised): 1.9 min on 16 vCPUs (Intel Xeon).", "Together these used 55 vCPU-minutes."]}}